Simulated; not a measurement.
{"formula": "LiGaGe", "space_group": "P6_3mc", "property": "electron–phonon coupling and superconductivity", "method": {"name": "An attempt at harmonic phonons and their coupling to the electrons by linear response in r²SCAN, without spin–orbit coupling, and then at the isotropic Eliashberg equations, with an assumed μ* of 0.13, the conventional value (arXiv:cond-mat/9604124), which we take at the phonons' root mean square energy", "program": "dft"}, "notes": ["The DFT code relaxed the crystal again in r²SCAN, where its volume is the same. Linear response gave its harmonic phonons and their coupling to the electrons, on a mesh that stands for a supercell 13 Å wide. The electrons' smearing of 0.4 eV, with which the phonons were calculated, can hide a weak charge-density wave. For the sums over the Fermi surface, the phonons and their coupling were interpolated onto a much denser mesh.", "The remaining notes are on the crystal's structure and ground state.", "A real form can lie above another if it is made at high pressure or temperature. DFT can also misrank two forms, as r²SCAN puts rutile above anatase, and hcp Co above bcc."], "caution": "Some of these results are doubtful; see the notes after them.", "values": {"electron_phonon_coupling_lambda": null, "superconducting_temperature_K": null}, "structure": {"cell": {"a": 4.171, "c": 6.792}, "sites": [["Li", "2a", 0, 0, 0], ["Ga", "2b", "1/3", "2/3", 0.2009], ["Ge", "2b", "1/3", "2/3", 0.8164]], "relaxed_in": "r²SCAN", "starting_structure": "a measured one from the Crystallography Open Database"}, "ground_state": {"method": "r²SCAN", "program": "dft", "energy_above_hull_meV_per_atom": 9, "magnetic_order": "none"}, "notes_on_the_results": {"notes": ["No value is given. It is a semimetal or a poor metal, with a plasma energy of 0.4 eV in r²SCAN, whose few carriers depend too much on the functional and the mesh.", "The run's numbers follow all the same. They may be far off.", "Coupling: λ = 0.01, with 0.00 states per eV per atom at r²SCAN's Fermi level. The phonons that couple have a logarithmic mean of 16.4 meV and a root mean square of 23.7 meV, so λ⟨ω²⟩ = 7 meV². That product goes inversely as the mass of the atoms that move, so it weighs light atoms most, and compares the strength of scattering only between crystals of like masses. The highest phonon is 39.6 meV.", "Phonons under 23.3 meV give half of λ. By wavevector, under 1% of the zone gives half. The three lowest of the 18 branches give 20%. By the atoms that move, Li gives 0.00, Ga gives 0.00 and Ge gives 0.00.", "Transition: the isotropic Eliashberg equations give none down to 0.1 K with an assumed repulsion of μ* = 0.13, or even 0.10.", "The coupling makes the electrons 1 + λ = 1.01 times as heavy, and with that their heat capacity over the temperature is γ = 0.04 mJ/(mol K²) per formula unit. The bands alone give a plasma energy of E = 0.4 eV and a Fermi speed of v = 0.41 × 10⁶ m/s, in the mean over directions. With no isotropic transition, no gap, penetration depth or coherence length is given.", "With an eighth of the points on the mesh for the Fermi surface, λ comes out 12% lower. That is usually mostly the coarser mesh's own error, and no error bar. The density of states on the mesh for the Fermi surface is 11% below the converged one, so λ is probably about as much too low. The figure that is given for the states at the Fermi level is the converged one, and not the mesh's. The phonons' own mesh wasn't refined. At q = (0.5, 0, 0) and q = (0.5, 0, 0.5) in the reciprocal axes of the cell that is given, where a distortion would double the primitive cell, the phonons are merely interpolated, so an instability there could be missed.", "The remaining notes are on the crystal's structure and ground state.", "The crystal lies 9 meV per atom above another structure of this formula, one built by analogy with a form of LiAlGe, in space group F-43m.", "The ground state's bands, in r²SCAN, touch or overlap only slightly, and that functional can close a real gap."], "on_the_method": {"known_error": "In our tests on 39 superconductors it gave 0.3 to 5.5 times the measured transition temperature, and typically 1.3 times, on 20 its λ was typically 1.5 times the value inferred from experiment, and a few metals that hardly superconduct, or don't, got transitions of up to 12 K. Those runs had passed the checks that this one failed."}}, "run_times": {"this_property": ["r²SCAN single point, 2 runs (6 atoms): 4 s (144 k-points) and 6 s (1,152 k-points) on 4 vCPUs.", "r²SCAN relaxation (6 atoms, 486 k-points, 2 steps): 10 s on 4 vCPUs (Intel Xeon).", "r²SCAN DFPT electron–phonon coupling with its ground state, Boltzmann resistivity and Eliashberg equations (6 atoms, 486 k-points, 18-point q-mesh, 9,216-point fine k- and q-mesh): 90 min on 32 vCPUs (Intel Xeon).", "Together these used 48 vCPU-hours."]}}